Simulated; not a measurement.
{"material": "amorphous B₅₀C₅₀ at 2.099 g/cm³", "nominal_atomic_percent": {"B": 50.0, "C": 50.0}, "how_its_cells_were_made": "Learned potentials (NEPs) cooled 6 melts of about 100 atoms (starting temperature 3000 to 3700 K) at 6.6 to 32 K/ps, at the stated density. Of several coolings of each, the amorphous one of lowest energy was annealed by the learned potential PET-MAD. The amorphous ones were 6 from NEP89. VASP, in r²SCAN+rVV10 without spin, then relaxed each glass's atoms at 0 K. Springs hindered gas molecules from forming while it was hot. The density is an input. So fast a quench leaves far more dangling bonds than a real film has, and the composition may really crystallise or unmix.", "cell": "Number 4 of 6. One cell's values scatter about the glass's.", "atoms_in_the_cell": {"B": 50, "C": 50}, "structure": {"method": "A learned potential's quench, last relaxed in r²SCAN+rVV10 by our DFT code.", "cubic_cell_side_angstrom": 9.665, "positions_angstrom": {"B": [[9.09, 2.64, 9.16], [5.81, 8.71, 3.92], [4.64, 0.14, 3.1], [3.99, 5.76, 2.27], [5.76, 5.73, 7.4], [3.88, 7.34, 8.53], [5.08, 0.67, 1.52], [5.79, 5.13, 0.45], [6.17, 5.52, 4.94], [8.44, 6.75, 7.38], [8.77, 9.26, 8.32], [6.28, 0.37, 2.94], [5.71, 7.15, 3.2], [0.36, 0.3, 6.54], [7.56, 1.57, 7.3], [9.62, 6.4, 2.78], [5.27, 0.49, 6.08], [9.12, 3.52, 4.16], [0.91, 1.27, 5.2], [0.38, 5.19, 7.75], [4.2, 8.15, 3.38], [6.97, 2.43, 1.9], [2.63, 9.09, 5.25], [9.32, 3.95, 6.68], [1.2, 1.71, 1.4], [7.52, 7.49, 0.27], [8.59, 1.01, 3.78], [5.74, 9.47, 8.77], [2.3, 0.49, 1.65], [0.06, 6.04, 5.32], [7.68, 9.23, 5.64], [3.79, 7.21, 5.74], [0.7, 2.73, 7.44], [9.38, 6.62, 0.08], [3.57, 5.66, 6.67], [3.87, 8.46, 6.99], [6.54, 4.82, 2.35], [0.29, 2.48, 2.65], [2.08, 6.8, 3.83], [5.13, 3.0, 6.93], [7.54, 8.72, 2.98], [5.96, 2.42, 9.4], [1.33, 7.15, 7.58], [8.33, 4.67, 7.92], [8.44, 4.0, 0.34], [3.42, 8.16, 0.22], [4.68, 3.17, 1.8], [5.36, 7.82, 6.28], [2.86, 1.56, 6.64], [2.08, 3.1, 2.28]], "C": [[1.41, 4.09, 7.41], [6.05, 6.73, 0.17], [1.28, 1.5, 6.76], [0.46, 7.04, 4.11], [8.55, 7.7, 8.63], [7.7, 3.87, 1.82], [2.6, 5.64, 2.92], [3.42, 2.44, 2.37], [8.0, 8.02, 1.65], [5.29, 8.22, 7.88], [5.33, 9.1, 0.6], [0.21, 1.55, 0.23], [3.53, 0.97, 2.48], [0.31, 4.89, 2.62], [5.61, 2.08, 1.19], [1.05, 9.32, 5.21], [5.04, 6.15, 5.94], [5.6, 4.21, 7.79], [1.01, 8.86, 0.01], [0.16, 8.47, 4.45], [1.69, 4.58, 2.61], [5.37, 6.82, 8.48], [9.1, 5.13, 9.25], [0.05, 0.23, 9.42], [0.06, 2.04, 4.18], [6.38, 5.85, 3.48], [8.86, 4.56, 5.29], [5.0, 4.67, 1.76], [6.15, 8.95, 5.47], [3.09, 7.81, 4.44], [6.19, 1.25, 8.37], [2.82, 4.2, 6.86], [2.9, 7.05, 7.25], [7.41, 1.32, 2.88], [5.23, 7.72, 1.0], [7.38, 5.65, 7.03], [7.48, 5.11, 5.66], [9.02, 7.11, 1.57], [8.48, 0.15, 6.86], [3.63, 0.25, 6.23], [3.56, 3.01, 6.71], [0.6, 7.65, 8.93], [9.05, 3.79, 2.54], [4.45, 7.26, 2.13], [0.21, 6.52, 6.76], [5.96, 3.94, 9.09], [8.66, 2.85, 7.64], [6.0, 1.69, 6.81], [2.24, 8.96, 0.7], [8.54, 9.08, 4.17]]}}, "density": {"method": "It's an input.", "g_per_cm3": 2.1}, "pressure": {"method": "The static pressure at that density, in r²SCAN+rVV10 by our DFT code.", "known_error": "It was within 1.5 GPa of VASP's in 19 films. It depends on the quench, and isn't a prediction of a deposited film's stress.", "gpa": -3.5}, "thermal_conductivity": {"method": "Calculated by the harmonic theory of Allen and Feldman, in r²SCAN+rVV10 without spin, by our plane-wave PAW DFT code. That relaxed the cell's atoms again at its volume, to 0.003 eV/Å, and found its force constants by perturbation theory, at 500 eV and the k-point (¼, ¼, ¼). They were interpolated to 4×4×4 wavevectors. The long-ranged forces of the Born charges are left out in this cell, where the filled and empty levels at that k-point, which may be a defect's, lie within 0.5 eV, and the levels there are smeared by 0.05 eV. A mode's diffusivity sums its couplings to the others by the heat flux, and we gave that sum's delta function a Gaussian's standard deviation of 2.3 meV, which is four spacings of the lower half of the modes. The modes have Bose–Einstein statistics, and the structure is frozen at every temperature. Anharmonicity, the long free paths of sound waves, any electrons' heat and a film's interfaces are left out.", "known_error": "It failed its check, and can read far too low. For 17 films of silicon nitride, silicon and carbon at room temperature, it gave a median 0.7 of the measured value, and 0.4 to 1.0 for eight in ten. It told them apart no better than one constant does. Hydrogenated silicon came out at a third of the measured value, and a bulk diamond-like carbon at under a tenth. Three carbon films read 0.8 to 1.5 at room temperature, and 0.4 to 0.9 at 100 K.", "cautions": ["Some of these results are doubtful; see the notes after them."], "at_300_k_w_per_m_k": 1.67, "along_x_y_and_z_at_300_k_w_per_m_k": [1.6, 2.2, 1.23], "by_temperature_w_per_m_k": {"100 K": 0.454, "150 K": 0.807, "200 K": 1.14, "250 K": 1.44, "300 K": 1.67, "400 K": 2.02, "500 K": 2.23, "600 K": 2.37}, "notes_on_the_results": {"cautions": ["In this cell, halving or doubling the Gaussian changes the value at 100 K by 20%."]}}, "run_times": ["r²SCAN+rVV10 relaxation, perturbation theory and Allen–Feldman sums in our DFT code (100 atoms): 353 s on 16 vCPUs (AMD EPYC)."]}